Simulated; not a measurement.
{"formula": "V2Rh", "space_group": "C2/m", "property": "electric field gradients and quadrupole couplings", "method": {"name": "r²SCAN", "program": "dft", "known_error": "In our tests on 74 crystals, none a known magnet or with a U, 83 quadrupole couplings lay typically 10% from the measured ones, but small ones can be far off, and in four salts with nearly degenerate d orbitals Fe's Mössbauer splittings were mostly 1.6 to 3 times too large."}, "notes": ["The gradients are for atoms at rest. Vzz is the tensor's principal value of largest size. A coupling is the size of eQVzz/h, for the isotope's tabulated quadrupole moment Q (Stone, IAEA, INDC(NDS)-0833, 2021). A site's number counts its element's sites in the structure's order.", "The gradients are those of the magnetic state, whose order, uneven filling of the orbitals or slight distortion can give a site a gradient or an asymmetry that the structure's symmetry forbids. Where it makes a site's atoms differ, the largest is given. An NQR line leaves out the hyperfine field of that order, which would split it."], "caution": "Some of these results are doubtful; see the notes after them.", "values": {"sites": {"V1": {"Vzz_1e21_V_per_m2": -2.21, "asymmetry": 0.13, "Vzz_axis": "at 38° to its shortest bond (to Rh)", "isotope": "51V", "quadrupole_coupling_size_MHz": 2.78, "highest_NQR_line_MHz": 0.594}, "V2": {"Vzz_1e21_V_per_m2": 2.38, "asymmetry": 0.49, "Vzz_axis": "at 64° to its shortest bond (to V)", "isotope": "51V", "quadrupole_coupling_size_MHz": 2.99, "highest_NQR_line_MHz": 0.625}, "V3": {"Vzz_1e21_V_per_m2": 2.06, "asymmetry": 0.81, "Vzz_axis": "at 78° to its shortest bond (to V)", "isotope": "51V", "quadrupole_coupling_size_MHz": 2.59, "highest_NQR_line_MHz": 0.516}, "Rh": {"Vzz_1e21_V_per_m2": 6.62, "asymmetry": 0.07}}}, "structure": {"cell": {"a": 9.579, "b": 2.997, "c": 6, "beta": 109.24}, "sites": [["V", "2a", 0, 0, 0], ["V", "2c", 0, 0, 0.5], ["V", "4i", 0.3346, 0, 0.174], ["Rh", "4i", 0.3439, 0, 0.6902]], "relaxed_in": "r²SCAN", "starting_structure": "a calculated one from the Alexandria database"}, "ground_state": {"method": "r²SCAN", "program": "dft", "energy_above_hull_meV_per_atom": 87, "magnetic_order": "antiferromagnetic"}, "notes_on_the_results": {"notes": ["By Löwdin's projections, V1's d orbitals hold 3.90 electrons, and dxy + dx²−y² − (dxz + dyz)/2 − dz² is +0.12, with z along the axis of Vzz; V2's d orbitals hold 3.93 electrons, and dxy + dx²−y² − (dxz + dyz)/2 − dz² is +0.16, with z along the axis of Vzz; V3's d orbitals hold 3.95 electrons, and dxy + dx²−y² − (dxz + dyz)/2 − dz² is +0.18, with z along the axis of Vzz. These counts move charge from anions to cations, so they compare only between sites with like neighbours, and to about 0.03 electron. A positive imbalance makes Vzz more positive, but uneven p orbitals, which aren't counted, often outweigh it.", "At Rh, a coarser mesh of k-points may change the gradient by up to a quarter, or by 0.04 × 10²¹ V/m² where it is small.", "Where the asymmetry is near 1, Vzz's sign and axis say little.", "The remaining notes are on the crystal's structure and ground state.", "DFT often gives a metal weak moments that the real one lacks, so this one's may not be real."]}, "run_times": {"this_property": ["r²SCAN single point with electric field gradients, 2 runs (12 atoms, spin-polarised): 64 s (540 k-points) and 5.4 min (1,152 k-points) on 16 vCPUs.", "r²SCAN single point (12 atoms, 576 k-points, spin-polarised): 89 s on 16 vCPUs (AMD EPYC).", "Together these used 2.1 vCPU-hours."]}}